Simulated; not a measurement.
{"formula": "MnGa2S4", "space_group": "Pm", "property": "magnetic ground state among collinear orders", "method": {"name": "r²SCAN", "program": "dft", "known_error": "On insulators without a U in our tests, it told rightly whether a magnet has a net moment or is an antiferromagnet in 124 of 135, missed measured ordered moments by 0.4 μB on average, and gave an order to 9 of 22 that really have none. Its competing phases and elements may have used any of our builds. Put on one zero, their energies agreed within 0.13 meV per atom in nine of ten, but about one magnetic run in fifty ended in another state."}, "notes": ["The moments are spins alone, and a site's is that within a sphere whose radius is about 0.4 of its atom's shortest bond."], "caution": "Some of these results are doubtful; see the notes after them.", "structure": {"cell": {"a": 6.178, "b": 3.668, "c": 6.749, "beta": 89.73}, "sites": [["Mn", "1a", 0, 0, 0], ["Ga", "1b", 0.0244, 0.5, 0.484], ["Ga", "1b", 0.4738, 0.5, 0.7949], ["S", "1a", 0.3898, 0, 0.9881], ["S", "1a", 0.8683, 0, 0.3342], ["S", "1b", 0.3813, 0.5, 0.4818], ["S", "1b", 0.8624, 0.5, 0.8045]], "relaxed_in": "r²SCAN", "starting_structure": "a calculated one from the Materials Project"}, "values": {"magnetic_order": "antiferromagnetic", "kind_of_order_is_decided_in_this_method": true, "net_moment_μB_per_formula_unit": 0.0, "site_moments_μB": {"Mn": [4.14, -4.14]}, "list_of_orders": [{"order": "the ground state's order (spins opposed in all of the Mn–Mn pairs at 3.69 Å, none at 6.18 Å and none at 6.76 Å)", "energy_meV_per_magnetic_atom": -71}, {"order": "spins opposed in all of the Mn–Mn pairs at 3.69 Å, all at 6.18 Å and none at 6.76 Å", "energy_meV_per_magnetic_atom": -69}, {"order": "spins opposed in all of the Mn–Mn pairs at 3.69 Å, none at 6.18 Å and all at 6.76 Å", "energy_meV_per_magnetic_atom": -67}, {"order": "spins opposed in all of the Mn–Mn pairs at 3.69 Å, all at 6.18 Å and all at 6.76 Å", "energy_meV_per_magnetic_atom": -66}, {"order": "parallel spins", "energy_meV_per_magnetic_atom": 0}]}, "ground_state": {"method": "r²SCAN", "program": "dft", "energy_above_hull_meV_per_atom": 50}, "notes_on_the_results": {"notes": ["By their coarse meshes of k-points, the list's energies can be several meV off.", "The crystal lies 50 meV per atom above another structure of this formula, one from the Materials Project in space group I-4.", "Spins are opposed in all of the Mn–Mn pairs at 3.67 Å. The spins form alternating (010) layers, 3.7 Å apart.", "This is the lowest state found from nine collinear starts. The list's distances and energies, per Mn, are from rougher runs with fewer k-points, on the structure relaxed from parallel spins. With the two compared states relaxed and with the full k-points, this state lies 75 meV per Mn below parallel spins. The list leaves out further states, from −40 up.", "Without a U, the gap in r²SCAN of a compound with moments on an open d shell can be several times too narrow."]}}